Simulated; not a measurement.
{"formula": "VWRu", "space_group": "P4/nmm", "property": "Bader charges", "method": {"name": "r²SCAN, with Bader's analysis of the density", "program": "our DFT code", "known_error": "In our tests on over 100 crystals, our DFT code's and VASP's mean charges of an element differed by 0.01 e in the median, and by about 0.3 e at most, in perchlorates, where our DFT code's match a calculation with all the electrons."}, "notes": ["A Bader charge is not an oxidation state: in a salt it's usually smaller, and in an alloy it also counts how the atoms share the space.", "Our own script averages the atoms' charges, and gives any maximum of the density on a bond between two like atoms of a non-metal or metalloid to those atoms.", "Electrons between the atoms, as in an electride, count as an atom's unless the density has a maximum there.", "The values leave out spin–orbit coupling."], "values": {"mean_charges_e": {"V": 1.0, "W": -0.26, "Ru": -0.74}, "mean_basin_volumes_Å3": {"V": 9.4, "W": 16.4, "Ru": 17.1}}, "structure": {"origin_choice": 2, "cell": {"a": 3.042, "c": 9.28}, "sites": [["V", "2c", 0.25, 0.25, 0.2421], ["W", "2c", 0.25, 0.25, 0.5845], ["Ru", "2c", 0.25, 0.25, 0.9005]], "relaxed_in": "r²SCAN", "starting_structure": "a calculated one from the Alexandria database"}, "ground_state": {"method": "r²SCAN", "program": "our DFT code", "energy_above_hull_meV_per_atom": 101, "magnetic_order": "none"}, "run_times": {"this_property": ["Our DFT code, r²SCAN single point with Bader charges (6 atoms, 1,014 k-points): 18 s on 4 vCPUs (AMD EPYC)."]}}